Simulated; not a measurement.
{"formula": "MgNi2O4", "space_group": "Cmcm", "property": "lattice thermal conductivity", "of": {"temperature_K": 300}, "method": {"name": "harmonic phonons by finite displacements in r²SCAN+U", "program": "Our DFT code for the forces and phonopy 4.13 for the interpolation, with our own scripts for the force constants and sums", "known_error": "In our tests of r²SCAN, 11 of 136 crystals with a measured structure had an imaginary mode, and in 7 crystals whose lowest mode was at 20i to 73i cm⁻¹, VASP's lay within 9 cm⁻¹ of it."}, "notes": ["The electrons are smeared by 0.15 eV, which weakens any anomaly that comes from the Fermi surface.", "r²SCAN can invent an imaginary mode in a magnetic metal: in our test it gave a stable ferromagnet (hcp Co) a large one, in two programs.", "The k-points can move a metal's low modes far: in our tests a denser mesh raised one by half in one metal, and made a large imaginary one real in another.", "The spectrum is that of this magnetic state, and weak moments that the real metal lacks could hide an instability.", "Wavevectors q are in the reciprocal axes of the conventional cell. After ≡ comes the shortest equivalent one.", "The remaining notes are on the crystal's structure and ground state.", "r²SCAN+U can choose the wrong magnetic order, or give one to a crystal that really has none."], "caution": "Some of these results are doubtful; see the notes after them.", "values": {"conductivity_W_per_m_K": null}, "structure": {"cell": {"a": 2.868, "b": 9.389, "c": 9.281}, "sites": [["Mg", "4c", 0, 0.1077, 0.25], ["Ni", "8f", 0, 0.3651, 0.07], ["O", "4a", 0, 0, 0], ["O", "4c", 0, 0.4563, 0.25], ["O", "8f", 0, 0.2756, 0.6131]], "relaxed_in": "r²SCAN+U (U = 2.4 eV on Ni)", "starting_structure": "a calculated one from the Materials Project"}, "ground_state": {"method": "r²SCAN+U", "program": "our DFT code", "energy_above_hull_meV_per_atom": 83, "magnetic_order": "ferromagnetic"}, "notes_on_the_results": {"notes": ["No conductivity was calculated, since the Boltzmann equation needs every phonon to be real.", "The imaginary modes weren't calculated again with more k-points, although too few can make one where the bands are steep.", "There are imaginary modes at 10 of the 14 wavevectors that were calculated. The lowest calculated mode is 301i cm⁻¹ at the zone-boundary point q = (1, 0, 0) ≡ (0, 1, 0). It has 99% of its kinetic energy on O, and moves the atoms mostly along a. O moves furthest. So the crystal, as calculated, would distort at 0 K.", "The remaining notes are on the crystal's structure and ground state.", "Another structure of this formula, one from our own calculations in space group Imma, lies 80 meV per atom below the crystal.", "The crystal comes out as a metal with its U, which suits insulators: a U favours moments, and an order of charges or orbitals that would open a gap can be missed."]}, "run_times": {"this_property": ["Our DFT code, r²SCAN+U single point, 135 runs (spin-polarised): from 8 s (14 atoms, 320 k-points) to 6.8 min (56 atoms, 80 k-points) on 16 vCPUs, summing to 5.0 h.", "phonopy, phonon spectrum and thermal properties from given force constants (14 atoms): 2 s on 4 vCPUs (AMD EPYC).", "phonopy, phonon density of states from given force constants (14 atoms): 2 s on 4 vCPUs (AMD EPYC).", "Together these used 80 vCPU-hours."]}}